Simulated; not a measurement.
{"formula": "CaPdPtGa5", "space_group": "Imm2", "property": "plasma frequency and Fermi velocity", "method": {"name": "r²SCAN", "program": "The DFT code and BoltzTraP2 26.3.1", "known_error": "In our tests on 28 metals, its plasma frequencies missed the measured ones by 13% in the median and were mostly too high, most of all in the magnets Fe and FeSn, at 1.7 and 2.6 times the measured."}, "notes": ["BoltzTraP2 interpolated the bands from 268 irreducible k-points. The sums over the Fermi surface are at 300 K, without spin–orbit coupling. The plasma frequency is Drude's, unscreened. All electrons are taken to have one mean free path λ, which isn't calculated. Correlations that make electrons heavier are left out."], "structure": {"cell": {"a": 3.989, "b": 7.307, "c": 9.935}, "sites": [["Ca", "2a", 0, 0, 0], ["Pd", "2b", 0, 0.5, 0.2415], ["Pt", "2b", 0, 0.5, 0.7536], ["Ga", "2b", 0, 0.5, 0.999], ["Ga", "4d", 0, 0.1938, 0.6394], ["Ga", "4d", 0, 0.1947, 0.3525]], "relaxed_in": "r²SCAN", "starting_structure": "a calculated one from the Open Quantum Materials Database"}, "values": {"plasma_frequency_eV": 5.14, "rms_fermi_velocity_1e5_m_per_s": 8.58, "resistivity_times_mean_free_path_1e-16_ohm_m2": 16.8, "lowest_plasma_frequency_eV": 4.54, "highest_plasma_frequency_eV": 5.66, "resistivity_times_mean_free_path_along_best_axis_1e-16_ohm_m2": 14.1, "resistivity_times_mean_free_path_along_worst_axis_1e-16_ohm_m2": 20.9}, "ground_state": {"method": "r²SCAN", "program": "dft", "energy_above_hull_meV_per_atom": 58, "magnetic_order": "none"}, "notes_on_the_results": {"notes": ["The plasma frequency is 5.66 eV along a, 5.17 along c and 4.54 along b, with a root mean square of 5.14. On their own k-mesh, these sums have 0.25 states per eV and atom at the Fermi level.", "The resistivity times λ is 14.1 × 10⁻¹⁶ Ω m² along a, 16.6 along c and 20.9 along b, with a harmonic mean of 16.8."]}, "run_times": {"this_property": ["r²SCAN single point with band energies (8 atoms, 288 k-points, bands at 98 k-points): 29 s on 4 vCPUs (AMD EPYC).", "r²SCAN single point with band energies, 2 runs (8 atoms, 288 k-points): 18 s (bands at 268 k-points) and 23 s (bands at 320 k-points) on 16 vCPUs (AMD EPYC).", "BoltzTraP2, band interpolation and Boltzmann transport, 2 runs (8 atoms, 5 bands): 10 s (98 irreducible k-points) and 12 s (268 irreducible k-points) on 4 vCPUs (AMD EPYC).", "Together these used 14 vCPU-minutes."]}}